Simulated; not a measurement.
{"formula": "C13H22N2O2", "space_group": "P-1", "property": "band gap", "method": {"name": "HSE06, without phonons or spin–orbit coupling, but for the values that name the coupling", "program": "dft", "known_error": "In our tests on crystals of molecules or rare-gas atoms, HSE06's gap was 2 to 4.6 eV narrower than our G₀W₀'s and 3.8 narrower than one measured band gap, though 0.3 above one edge of absorption."}, "notes": ["Coordinates of k are in the reciprocal axes of the conventional cell."], "values": {"band_gap_eV": 6.07, "gap_type": "indirect", "valence_top_at": "Γ", "conduction_bottom_at": "zone-boundary point k = (0, 0.5, 0.5)", "least_direct_gap_eV": 6.13, "least_direct_gap_at": "zone-boundary point k = (0, 0.5, 0.5)", "band_gap_with_spin_orbit_eV": 6.07}, "structure": {"cell": {"a": 4.888, "b": 11.368, "c": 12.426, "alpha": 62.2, "beta": 83.63, "gamma": 82.28}, "sites": [["C", "2i", 0.0147, 0.3087, 0.1452], ["C", "2i", 0.0225, 0.092, 0.1314], ["C", "2i", 0.06, 0.1566, 0.2114], ["C", "2i", 0.226, 0.2724, 0.9282], ["C", "2i", 0.2285, 0.2758, 0.7309], ["C", "2i", 0.2306, 0.1241, 0.0231], ["C", "2i", 0.2653, 0.3805, 0.5029], ["C", "2i", 0.3588, 0.359, 0.9674], ["C", "2i", 0.3836, 0.8563, 0.4837], ["C", "2i", 0.4033, 0.2815, 0.6203], ["C", "2i", 0.4233, 0.3802, 0.3903], ["C", "2i", 0.4505, 0.1412, 0.6288], ["C", "2i", 0.4661, 0.2397, 0.4014], ["H", "2i", 0.0177, 0.6511, 0.7894], ["H", "2i", 0.0093, 0.3125, 0.9106], ["H", "2i", 0.0329, -0.0166, 0.1858], ["H", "2i", 0.0868, 0.8804, 0.7094], ["H", "2i", 0.0555, 0.3533, 0.5085], ["H", "2i", 0.1715, 0.6596, 0.9069], ["H", "2i", 0.1863, 0.8755, 0.9025], ["H", "2i", 0.1795, 0.8231, 0.489], ["H", "2i", 0.1863, 0.0711, 0.9738], ["H", "2i", 0.2669, 0.1277, 0.2468], ["H", "2i", 0.244, 0.4807, 0.4956], ["H", "2i", 0.2489, 0.1048, 0.6363], ["H", "2i", 0.264, 0.2046, 0.4067], ["H", "2i", 0.3146, 0.4496, 0.3087], ["H", "2i", 0.334, 0.4401, 0.0807], ["H", "2i", 0.347, 0.9571, 0.4757], ["H", "2i", 0.3739, 0.5824, 0.6214], ["H", "2i", 0.4405, 0.0868, 0.0542], ["H", "2i", 0.3941, 0.688, 0.3788], ["H", "2i", 0.4218, 0.7593, 0.6801], ["H", "2i", 0.4443, 0.9267, 0.2881], ["H", "2i", 0.4304, 0.7032, 0.1997], ["O", "2i", 0.0213, 0.7397, 0.2557], ["O", "2i", 0.4366, 0.5822, 0.092], ["N", "2i", 0.2513, 0.3708, 0.066], ["N", "2i", 0.3639, 0.2852, 0.8146]], "relaxed_in": "r²SCAN+rVV10", "starting_structure": "a measured one from the Crystallography Open Database"}, "ground_state": {"method": "r²SCAN+rVV10", "program": "dft", "energy_above_hull_meV_per_atom": 86, "band_gap_eV": 4.86, "magnetic_order": "none"}, "notes_on_the_results": {"notes": ["Spin–orbit coupling doesn't change the gap in r²SCAN on this structure, and so is taken not to change HSE06's.", "The remaining notes are on the crystal's structure and ground state.", "Its volume ends 8% smaller than in the measured structure from which it began. The calculation leaves out thermal and zero-point expansion."]}, "run_times": {"this_property": ["HSE06 single point with band energies (78 atoms, 12 k-points, bands at 6 k-points): 20 s on 32 vCPUs (AMD EPYC).", "r²SCAN single point, 2 runs (78 atoms): 10 s (16 k-points) and 11 s (72 k-points) on 16 vCPUs.", "r²SCAN single point with band energies, 3 runs (78 atoms, 16 k-points): from 7 s (bands at 15 k-points) to 27 s (bands at 70 k-points) on 16 vCPUs, summing to 50 s.", "r²SCAN+SOC single point with band energies (78 atoms, 16 k-points, with a search for the band edges over many further k-points): 17 s on 16 vCPUs (AMD EPYC).", "Together these used 34 vCPU-minutes.", "Of these, the runs added for a study of the band edges with spin–orbit coupling (methods run: r²SCAN, r²SCAN+SOC) used 23 vCPU-minutes.", "A calculation may also rest on runs that weren't added for it."]}}